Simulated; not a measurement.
{"formula": "Cu2InAlS4", "space_group": "I-42m", "property": "effective masses", "method": {"name": "r²SCAN without spin–orbit coupling or phonons, as the bare bands' conductivity masses, averaged over each edge's carriers at 300 K", "program": "The DFT code and BoltzTraP2 26.3.1"}, "notes": ["A carrier's mass is the harmonic mean over directions.", "The distance to the next band is the least at one k-point, among the states within 0.1 eV of the edge.", "Spin–orbit coupling on its heavy atoms can change the masses markedly.", "Spin–orbit coupling splits a degenerate valence top, and can make the holes' density-of-states mass lighter.", "The remaining notes are on the crystal's structure and ground state.", "r²SCAN puts Cu's and Ag's filled d levels too high, so such a compound's gap is typically 0.6 to 1.1 eV too narrow, and can close."], "caution": "Some of these results are doubtful; see the notes after them.", "structure": {"cell": {"a": 5.416, "c": 10.736}, "sites": [["Cu", "4d", 0, 0.5, 0.25], ["In", "2a", 0, 0, 0], ["Al", "2b", 0, 0, 0.5], ["S", "8i", 0.2324, 0.2324, 0.3688]], "relaxed_in": "r²SCAN", "starting_structure": "a calculated one from the Alexandria database"}, "values": {"electron_mass_mₑ": 0.22, "electron_masses_by_direction_mₑ": {"in the ab plane": 0.21, "along c": 0.26}, "electron_density_of_states_mass_mₑ": 0.21, "effective_density_of_conduction_states_at_300_K_per_cm3": 2.4e+18, "conduction_bottom_at": "Γ", "distance_to_the_next_conduction_band_eV": 1.25, "hole_mass_mₑ": 1.0, "hole_masses_by_direction_mₑ": {"in the ab plane": 0.93, "along c": 1.4}, "hole_density_of_states_mass_mₑ": 2.0, "effective_density_of_valence_states_at_300_K_per_cm3": 7e+19, "valence_top_at": "Γ", "distance_to_the_next_valence_band_eV": 0.0}, "ground_state": {"method": "r²SCAN", "program": "dft", "energy_above_hull_meV_per_atom": 4, "magnetic_order": "none"}, "notes_on_the_results": {"notes": ["Two bands meet at the valence top.", "The gap of these bands, 0.89 eV, is well under HSE06's with spin–orbit coupling, 1.73, so a light band's mass is probably too light."], "on_the_method": {"known_error": "These bands' gap is far from HSE06's, which our tests don't cover, and a light band's mass can then be off by a factor of two or more."}}, "run_times": {"this_property": ["r²SCAN single point with band energies, 2 runs (8 atoms, 147 k-points): 12 s (bands at 44 k-points) and 24 s (bands at 46 k-points) on 4 vCPUs.", "r²SCAN single point with band energies, 4 runs (8 atoms, 147 k-points): from 10 s (bands at 190 k-points) to 18 s (bands at 320 k-points) on 16 vCPUs, summing to 48 s.", "BoltzTraP2, band interpolation and Boltzmann transport (8 atoms, 4 bands, 503 irreducible k-points): 18 s on 4 vCPUs (Intel Xeon).", "Together these used 16 vCPU-minutes."]}}